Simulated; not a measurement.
{"formula": "ThAgPO", "space_group": "P4/nmm", "property": "band gap under pressure", "method": {"name": "r²SCAN, from cells of slightly less and more volume with the shape and atoms relaxed, at 0 K", "program": "dft", "known_error": "In our tests of r²SCAN on nine mostly stiff crystals without moments, the gap's dE/d ln V was on average 1.0 eV from the measured one and its dE/dP 7 meV per GPa, though a soft crystal's error per GPa can be many times that."}, "notes": ["The slopes leave out spin–orbit coupling, which can change them.", "The remaining notes are on the crystal's structure and ground state.", "r²SCAN puts Cu's and Ag's filled d levels too high, so such a compound's gap is typically 0.6 to 1.1 eV too narrow, and can close."], "values": {"gap_slope_with_pressure_meV_per_GPa": -32.4, "gap_slope_with_log_volume_eV": 4.0, "least_direct_gap_slope_with_log_volume_eV": 2.91, "hydrostatic_bulk_modulus_GPa": 123}, "structure": {"origin_choice": 2, "cell": {"a": 3.973, "c": 8.843}, "sites": [["Th", "2c", 0.25, 0.25, 0.3467], ["Ag", "2a", 0.75, 0.25, 0], ["P", "2c", 0.25, 0.25, 0.7989], ["O", "2b", 0.75, 0.25, 0.5]], "relaxed_in": "r²SCAN", "starting_structure": "a calculated one from the Materials Project"}, "ground_state": {"method": "r²SCAN", "program": "dft", "energy_above_hull_meV_per_atom": 0, "band_gap_eV": 0.17, "band_gap_with_spin_orbit_eV": 0.09, "magnetic_order": "none"}, "notes_on_the_results": {"notes": ["With 1% less and more volume (steps of 0.01 in ln V), and the shape and atoms relaxed, the pressure changes by +1.27 and −1.20 GPa, which is a bulk modulus of 123 GPa. Each 1% of volume changes a by 0.23% and c by 0.53%.", "The r²SCAN gap changes by −40 meV when squeezed and by +40 meV when stretched, so dE/d ln V is 4.00 eV and dE/dP is −32.4 meV per GPa.", "The least direct gap changes by −29 meV when squeezed and by +29 meV when stretched, so its dE/d ln V is 2.91 eV and its dE/dP is −23.5 meV per GPa."]}, "run_times": {"this_property": ["r²SCAN relaxation in a fixed cell, 5 runs (8 atoms, 294 k-points): from 15 s (2 steps) to 29 s (3 steps) on 4 vCPUs (AMD EPYC), summing to 1.7 min.", "r²SCAN single point with band energies, 3 runs (8 atoms, 192 k-points, bands at 106 k-points): 10 to 19 s each on 4 vCPUs (AMD EPYC), summing to 45 s.", "Together these used 9.9 vCPU-minutes."]}}